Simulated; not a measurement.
{"formula": "Ge2O3F2", "space_group": "P-1", "property": "surface energy and band edges", "of": {"face": "(0 1 -1)", "termination": "F (out of OF2), with half a plane of Ge at 1.06 Å, OF (out of OF2) at 2.02 Å and O at 2.15 Å beneath it as cut"}, "method": {"name": "r²SCAN on a slab, with HSE06 for the band edges that are marked so", "program": "dft", "known_error": "In our tests on ten faces, ionisation energies were on average 0.4 eV off in HSE06 and 0.8 in r²SCAN, and up to 1.1 and 1.7 too low (MgO), and seven faces' affinities 0.3 and 0.4 eV off on average, and up to 0.9 and 1.2; the surface energy is untested."}, "notes": ["The cut isn't flat, but goes round some atoms.", "The cut breaks 12.6 Ge–O (1.92 to 1.93 Å) and 6.3 Ge–F (2.08 Å) bonds per nm², for the two new faces together.", "The slab is bare and stoichiometric. A learned potential (PET-OMat) chose its cut and starting positions, from which r²SCAN relaxed it, with its middle held. A reconstruction may have been missed.", "The remaining notes are on the crystal's structure and ground state.", "The gap in r²SCAN is typically 20 to 30% too narrow, by our tests."], "caution": "Some of these results are doubtful; see the notes after them.", "structure": {"cell": {"a": 4.57, "b": 5.103, "c": 6.405, "alpha": 101.47, "beta": 109.45, "gamma": 93.33}, "sites": [["Ge", "2i", 0.088, 0.2324, 0.19], ["Ge", "2i", 0.4093, 0.2987, 0.7919], ["O", "2i", 0.1234, 0.1164, 0.8959], ["O", "2i", 0.2873, 0.6262, 0.9039], ["O", "2i", 0.3206, 0.5421, 0.303], ["F", "2i", 0.0981, 0.2371, 0.4977], ["F", "2i", 0.4757, 0.0324, 0.294]], "relaxed_in": "r²SCAN", "starting_structure": "a calculated one from the Open Quantum Materials Database", "slab": {"atoms": 70, "thickness_A": 21.6, "surface_cell": {"a": 4.57, "b": 7.26, "gamma": 107.1}}}, "values": {"surface_energy_J_per_m2": 0.45, "ionisation_energy_eV": 8.14, "electron_affinity_eV": 5.88, "ionisation_energy_hse06_eV": 9.11, "electron_affinity_hse06_eV": 5.64, "gap_at_face_eV": 2.26, "tensile_surface_stress_averaged_over_directions_N_per_m": -3.1, "outer_atoms_move_out_from_slab_middle_A": {"F": 0.61}}, "ground_state": {"method": "r²SCAN", "program": "dft", "energy_above_hull_meV_per_atom": 89, "magnetic_order": "none"}, "notes_on_the_results": {"notes": ["Relaxing moves F atoms by up to 1.8 Å, so the values are of a face that has rearranged, and may no longer end as it was cut."]}, "run_times": {"this_property": ["The learned potential PET-OMat, first guess at the structure, which DFT may not use (14 atoms): 11 s on 4 vCPUs (AMD EPYC).", "The learned potential PET-OMat, screening and relaxations of candidate slabs, 3 runs (at most 128 atoms): from 2.6 min (1 face) to 9.1 min (18 faces) on 16 vCPUs (Intel Xeon), summing to 14 min.", "r²SCAN relaxation in a fixed cell, 8 runs (cell with vacuum): from 19 s (56 atoms, 9 k-points, 7 steps) to 59 s (70 atoms, 12 k-points, 10 steps) on 16 vCPUs, summing to 5.8 min.", "r²SCAN single point, 10 runs (cell with vacuum): from 9 s (42 atoms, 15 k-points) to 51 s (84 atoms, 12 k-points) on 16 vCPUs, summing to 4.5 min.", "r²SCAN single point, 4 runs: from 13 s (14 atoms, 90 k-points) to 36 s (42 atoms, 6 k-points, cell with vacuum) on 4 vCPUs (Intel Xeon), summing to 77 s.", "r²SCAN single point with band energies, 4 runs (cell with vacuum): from 70 s (70 atoms, 15 k-points, bands at 29 k-points) to 94 s (84 atoms, 12 k-points, bands at 20 k-points) on 16 vCPUs (Intel Xeon), summing to 5.3 min.", "r²SCAN single point with band energies, 2 runs (14 atoms, bands at 1 k-point): 8 s (48 k-points) and 9 s (75 k-points) on 4 vCPUs (Intel Xeon).", "HSE06 single point with band energies (14 atoms, 75 k-points, bands at 1 k-point): 31 s on 16 vCPUs (Intel Xeon).", "HSE06 single point, 3 runs (cell with vacuum): from 35 s (42 atoms, 6 k-points) to 82 s (56 atoms, 4 k-points) on 16 vCPUs (Intel Xeon), summing to 3.2 min.", "Together these used 9.1 vCPU-hours.", "These runs were for 4 cuts of its faces together."]}}